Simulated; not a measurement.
{"formula": "Ga", "space_group": "Cmce", "property": "orbital make-up of the electronic states", "method": {"name": "r²SCAN, with Löwdin's projections of the states", "program": "our DFT code", "known_error": "In our tests on 61 crystals, our DFT code and VASP agreed within 0.05 eV on a centre and 1 point on a share nine times in ten, but another choice of orbitals often changes a share by 10 to 60% of itself, and typically moves a centre by 0.1 eV, or by 0.3 for an early metal's d and 0.7 for a metal's p."}, "notes": ["Our DFT code projects the states on free atoms' orbitals, made orthogonal by Löwdin's method, and our own script averages over energy, so counts and shares are approximate.", "A shell's centre is the mean energy of the middle 80% of its filled states, over all its element's atoms, and its marks are the means around their 10% and 90% points. Its count includes its share of the bonds, so a formally empty shell has one too.", "Energies are from the Fermi level, and states are counted down to −17 eV. A shell may have gaps between its marks, so its centre is a mean and needn't be a level. Weight in a distant band can pull a mark far out, and the centre too.", "Densities of states are of both spins, and are converged to about 5%, except beside narrow peaks and in dips. Those at the Fermi level are averaged over about 0.1 eV, so beside a steep edge they take in its tail.", "The rest of the states lies in shells that aren't named, such as most elements' outer s, or in no orbital, as between the atoms."], "structure": {"cell": {"a": 4.463, "b": 7.597, "c": 4.529}, "sites": [["Ga", "8f", 0, 0.1558, 0.0848]], "relaxed_in": "r²SCAN", "starting_structure": "a measured one from the Crystallography Open Database"}, "values": {"filled_shells": {"Ga 4s": {"electrons_per_atom": 1.0, "centre_eV": -6.32, "lower_mark_eV": -10.3, "upper_mark_eV": -2.1}, "Ga 4p": {"electrons_per_atom": 1.9, "centre_eV": -3.86, "lower_mark_eV": -9.0, "upper_mark_eV": -0.8}}, "states_at_the_fermi_level_per_eV_per_atom": 0.16, "mean_states_per_eV_per_atom_in_ranges_from_the_fermi_level": {"−1.5 to 0 eV": 0.35, "−0.3 to 0 eV": 0.19, "0 to 0.3 eV": 0.12, "0 to 1.5 eV": 0.31}, "shares_at_the_fermi_level_percent": {"Ga 4p": 82, "Ga 4s": 16, "the rest": 2}, "states_at_the_fermi_level_per_eV_per_atom_of_its_element": {"Ga 4s": 0.027, "Ga 4p": 0.13}}, "ground_state": {"method": "r²SCAN", "program": "our DFT code", "energy_above_hull_meV_per_atom": 0, "magnetic_order": "none"}, "notes_on_the_results": {"notes": ["Within 1.5 eV of the Fermi level the density of states, per eV and atom and averaged over about 0.1 eV, is highest (0.56) at +1.35 eV. Within 1.5 eV of the Fermi level it is lowest (0.12) at +0.20 eV."]}, "run_times": {"this_property": ["Our DFT code, r²SCAN single point with density of states (4 atoms, 648 k-points, 4,335-point k-mesh for the density of states): 25 s on 4 vCPUs (AMD EPYC)."]}}